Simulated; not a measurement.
{"formula": "MgGeF6", "space_group": "Fm-3m", "property": "Seebeck coefficient against doping and temperature", "of": {"carriers": "electrons"}, "method": {"name": "Boltzmann equation at a constant relaxation time, on HSE06's bands with spin–orbit coupling, as our own script fitted them to its levels and r²SCAN's", "program": "The DFT code and BoltzTraP2 26.3.1", "known_error": "In our only tests with gaps over 1 eV in r²SCAN, on three oxides and TiCoSb, whose gaps reach 2.2 eV, it fell short of all 14 measured coefficients, typically by a third."}, "notes": ["BoltzTraP2 interpolated the bands from 64 k-points that symmetry leaves distinct, and misses further points near the edges by about 1 meV.", "Each mass is that of one parabolic band with as many electrons and the same conductivity or Seebeck coefficient.", "While one sign of carrier conducts, the coefficient depends on how the relaxation time changes with energy, and not on its length. The second set of values has scattering in proportion to the density of states, which in doped crystals missed measurements by more, nearly always falling short, and sometimes had the wrong sign.", "The highest power factor is sought among the dopings of 10¹⁷ to 10²¹ per cm³ that give the coefficient the carriers' own sign, and leave the Fermi level within 0.5 eV of the gap.", "Doping only moves the Fermi level in the static crystal's bands, which is crude at 10²¹ per cm³. Phonon drag and polarons are left out, and whether the crystal can be so doped or so heated isn't calculated.", "The remaining notes are on the crystal's structure and ground state.", "The gap of a halide in r²SCAN is typically 25 to 35% too narrow, by our tests."], "caution": "Some of these results are doubtful; see the notes after them.", "values": {"net_doping_per_cm3": [1e+18, 1e+19, 1e+20, 1e+21], "seebeck_coefficient_microvolt_per_K": {"300 K": [-422, -230, -78, null], "600 K": [-513, -317, -138, null], "900 K": [-566, -369, -182, null]}, "seebeck_coefficient_with_scattering_by_density_of_states_microvolt_per_K": {"300 K": [-373, -186, -53, null], "600 K": [-464, -270, -101, null], "900 K": [-517, -320, -139, null]}, "conductivity_over_relaxation_time_1e18_per_ohm_m_s": {"300 K": [0.048, 0.48, 4.7, null], "600 K": [0.047, 0.47, 4.6, null], "900 K": [0.046, 0.46, 4.5, null]}, "fermi_level_above_the_conduction_band_bottom_eV": {"300 K": [-0.06, 0.0, 0.13, null], "600 K": [-0.18, -0.05, 0.11, null], "900 K": [-0.32, -0.13, 0.08, null]}, "conductivity_mass_in_electron_masses": {"300 K": [0.58, 0.59, 0.6, null], "600 K": [0.6, 0.6, 0.61, null], "900 K": [0.61, 0.61, 0.62, null]}, "seebeck_mass_in_electron_masses": {"300 K": [0.58, 0.58, 0.58, null], "600 K": [0.58, 0.58, 0.59, null], "900 K": [0.58, 0.59, 0.59, null]}, "highest_power_factor_over_relaxation_time_1e10_W_per_m_K2_s": {"300 K": 3.2, "600 K": 8.8, "900 K": 16}, "doping_at_that_power_factor_per_cm3": {"300 K": 4e+19, "600 K": 1e+20, "900 K": 2e+20}, "seebeck_coefficient_at_that_power_factor_microvolt_per_K": {"300 K": -129, "600 K": -136, "900 K": -134}, "gap_of_these_bands_eV": 8.36}, "structure": {"cell": {"a": 7.533}, "sites": [["Mg", "4a", 0, 0, 0], ["Ge", "4b", 0.5, 0.5, 0.5], ["F", "24e", 0.262, 0, 0]], "relaxed_in": "r²SCAN", "starting_structure": "a calculated one from the Open Quantum Materials Database"}, "ground_state": {"method": "r²SCAN", "program": "dft", "energy_above_hull_meV_per_atom": 14, "magnetic_order": "none"}, "notes_on_the_results": {"notes": ["The bands are r²SCAN's, corrected by a fit to HSE06's own levels at 47 k-points. Near the edges the fit misses a point that is left out of it by about 2 meV, on average.", "The bands have a gap of 8.36 eV, against a gap of 6.86 eV in r²SCAN with spin–orbit coupling.", "Within 0.3 eV of their bottom, the conduction bands have minima at Γ (one valley).", "A null Seebeck coefficient at one doping is where the Fermi level would lie over 0.5 eV beyond the gap, which wasn't calculated.", "The remaining notes are on the crystal's structure and ground state.", "The crystal lies 14 meV per atom above another structure of this formula, one built by analogy with a form of MgSnF₆, in space group R-3."]}, "run_times": {"this_property": ["r²SCAN+SOC single point with band energies, 4 runs (8 atoms, 5×5×5 k-mesh): from 7 s (bands at 7 k-points) to 10 s (bands at 3 k-points) on 4 vCPUs (Intel Xeon), summing to 35 s.", "r²SCAN+SOC single point with band energies (8 atoms, 5×5×5 k-mesh, bands at 62 k-points): 5 s on 16 vCPUs (AMD EPYC).", "Gaussian-process model of a hybrid's correction to the bands, 3 runs: 1 to 2 s each on 4 vCPUs (AMD EPYC), summing to 5 s.", "HSE06+SOC single point with band energies, 2 runs (8 atoms, 4×4×4 k-mesh, light settings): 45 s (bands at 22 k-points) and 80 s (bands at 17 k-points) on 16 vCPUs (Intel Xeon).", "BoltzTraP2, band interpolation and Boltzmann transport (8 atoms, 10 bands, 64 irreducible k-points): 7 s on 4 vCPUs (AMD EPYC).", "BoltzTraP2, band interpolation and search for valleys (8 atoms, 10 bands, 64 irreducible k-points): 3 s on 4 vCPUs (Intel Xeon).", "Together these used 38 vCPU-minutes."]}}